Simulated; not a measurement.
{"series": "Capture at the (0/-1) level of Cd on a group-IV site, in several hosts", "what_changes": "the host", "about": "These values are gathered from the members' own records, and the series may have further members that aren't given here. A pair of members is compared in the methods that have both. The methods disagree on it if two put it in opposite orders, each by more than any stated margin, and it's otherwise too close to tell if one is within that margin. Signs are counted likewise. A percentage is null where the mean size is within the margin. Agreement between methods doesn't show that they're right.", "quantities": [{"quantity": "the level above the valence band, in eV", "methods_and_checks": ["DFT, in supercells of 120 to 224 sites, with the screened hybrid HSE06, r²SCAN with 1/ε∞ of exact exchange (DD-r²SCAN), the middle-range hybrid HISS and plain r²SCAN. Each has its own band edges and its own curves, along the line between the two charges' minima. A small v is a vacancy. HSE06's levels passed their lab check, missing 55 measured ones, mostly in Si, Ge and GaN, by 0.13 eV on average (10% of the gap), while HISS's and r²SCAN's failed it. HSE06's differences within a host missed by 0.14 eV, nearly their own mean size, its only three in oxides were about 0.4 eV too shallow, and no gate oxide or silicon nitride was checked."], "members": [{"member": "Cd_Si in SiGe, ordered as zinc blende (the real alloy is random)", "note": "Its own record has further notes.", "HSE06": 0.28, "DD-r²SCAN": 0.28, "HISS": 0.39, "r²SCAN": 0.22}, {"member": "Cd_Si in silicon", "note": "Its own record has further notes.", "HSE06": 0.48, "HISS": 0.62, "r²SCAN": 0.34}, {"member": "Cd_Si in 4H-SiC", "note": "It lies on the hexagonal site of Si. Its own record has further notes.", "HSE06": 0.93, "DD-r²SCAN": 1.09, "HISS": 1.14, "r²SCAN": 0.67}, {"member": "Cd_C in diamond", "HSE06": 2.52, "DD-r²SCAN": 2.7, "HISS": 2.85, "r²SCAN": 2.14}]}, {"quantity": "the mean of the two charges' relaxation energies, in eV", "methods_and_checks": ["DFT, in supercells of 120 to 224 sites, with the screened hybrid HSE06, r²SCAN with 1/ε∞ of exact exchange (DD-r²SCAN), the middle-range hybrid HISS and plain r²SCAN. Each has its own band edges and its own curves, along the line between the two charges' minima. A small v is a vacancy. These missed their lab check: 20 in HSE06, mostly in GaN, were too large by 0.17 eV on average (53% of their mean), as an offset and not a factor, though changes within a host were good to 28%."], "members": [{"member": "Cd_Si in SiGe, ordered as zinc blende (the real alloy is random)", "note": "Its own record has further notes. HSE06's rests on an extended curve.", "HSE06": 0.09, "DD-r²SCAN": 0.07, "HISS": 0.14, "r²SCAN": 0.04}, {"member": "Cd_Si in silicon", "note": "Its own record has further notes.", "HSE06": 0.12, "DD-r²SCAN": 0.11, "HISS": 0.16, "r²SCAN": 0.06}, {"member": "Cd_Si in 4H-SiC", "note": "It lies on the hexagonal site of Si. Its own record has further notes.", "HSE06": 0.3, "DD-r²SCAN": 0.32, "HISS": 0.37}, {"member": "Cd_C in diamond", "HSE06": 0.12, "DD-r²SCAN": 0.13, "HISS": 0.14, "r²SCAN": 0.09}]}, {"quantity": "the classical barrier to capturing an electron, in eV, where the level is in the gap and the curves give one under 2.5", "methods_and_checks": ["DFT, in supercells of 120 to 224 sites, with the screened hybrid HSE06, r²SCAN with 1/ε∞ of exact exchange (DD-r²SCAN), the middle-range hybrid HISS and plain r²SCAN. Each has its own band edges and its own curves, along the line between the two charges' minima. A small v is a vacancy. These missed their lab check: half of 16 in HSE06 were 0.12 to 2.3 eV where the measured activation energy is under 0.09, so a high one doesn't show that the real capture is slow."], "members": [{"member": "Cd_Si in SiGe, ordered as zinc blende (the real alloy is random)", "note": "Its own record has further notes. HSE06's is 1.2 to 1.9, by where the extension begins. HISS's and r²SCAN's rest on an extended curve."}, {"member": "Cd_Si in silicon", "note": "Its own record has further notes. HSE06's is 0.5 to 0.8, by where the extension begins. HISS's rests on an extended curve. In HSE06 the range of the electron's barrier includes an extension from a point at which two orbitals seem to mix, which tends to be too high."}, {"member": "Cd_Si in 4H-SiC", "note": "It lies on the hexagonal site of Si. Its own record has further notes. HSE06's is over 2.5. HISS's rests on an extended curve."}, {"member": "Cd_C in diamond", "note": "HSE06's is over 2.5."}]}, {"quantity": "the classical barrier to capturing a hole, in eV, where the level is in the gap and the curves give one under 2.5", "methods_and_checks": ["DFT, in supercells of 120 to 224 sites, with the screened hybrid HSE06, r²SCAN with 1/ε∞ of exact exchange (DD-r²SCAN), the middle-range hybrid HISS and plain r²SCAN. Each has its own band edges and its own curves, along the line between the two charges' minima. A small v is a vacancy. These missed their lab check: half of 16 in HSE06 were 0.12 to 2.3 eV where the measured activation energy is under 0.09, so a high one doesn't show that the real capture is slow."], "members": [{"member": "Cd_Si in SiGe, ordered as zinc blende (the real alloy is random)", "note": "Its own record has further notes. HSE06's, DD-r²SCAN's and r²SCAN's rest on an extended curve."}, {"member": "Cd_Si in silicon", "note": "Its own record has further notes. HSE06's, DD-r²SCAN's, HISS's and r²SCAN's rest on an extended curve."}, {"member": "Cd_Si in 4H-SiC", "note": "It lies on the hexagonal site of Si. Its own record has further notes. HSE06's, DD-r²SCAN's, HISS's and r²SCAN's rest on an extended curve."}, {"member": "Cd_C in diamond", "note": "HSE06's is over 2.5."}]}]}